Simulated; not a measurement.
{"title": "Dissociative adsorption, on a free monolayer of MoS₂, with one top S in 16 missing: ZnEt₂ dissociates at its bond to Et", "sort": "dissociative adsorption", "process": "Steps of this sort occur in chemical vapour and atomic layer deposition. These molecules and this surface are one of many combinations that were calculated for comparison, and need not be a working process.", "equation": "ZnEt₂ → ZnEt* + Et*", "notation": "A star marks what is bound to the surface. Et is ethyl.", "surface": "a free monolayer of MoS₂, with one top S in 16 missing", "molecules": ["ZnEt₂, diethylzinc (DEZ)"], "series": [{"series": "on several surfaces: ZnEt₂ dissociates at its bond to Et", "what_changes": "the surface", "here": "a free monolayer of MoS₂, with one top S in 16 missing"}], "method": {"slab": "The sheet has the bulk crystal's lattice, and one atom is held so that it can't drift. The cell has r²SCAN+rVV10's own lattice constants. For this record DFT relaxed all but the 1 held atoms of the slab's 47 (Mo₁₆S₃₁), in a periodic cell of 12.69 by 12.69 Å at 120° (1.40 nm²) that is 20 Å high.", "dft": "Plane-wave PAW DFT in our DFT code, with a cutoff of 510 eV (around which the plane waves fade out), a 2×2 mesh of k-points shifted from Γ by 0.5 and 0.5 of a step, Gaussian smearing of 0.01 eV and a dipole correction. Each gas is one molecule in a box, at the same cutoff. Structures were converged on r²SCAN+rVV10's own forces, to 0.03 eV/Å unless a doubt says otherwise, by our optimiser, in which a learned potential only chooses the next point. Each energy is then a single point with a search for lower electronic states, magnetic ones included. The values in HSE06-D3(BJ), rev-vdW-DF2 and RPBE are such single points on r²SCAN+rVV10's structures, and not those methods' own minima or saddles. RPBE has no dispersion term, so can put a state that dispersion binds, as it does a large adsorbed molecule, far too high.", "search": "Paths were searched with the potential PET-MAD (PET-MAD-S 1.6, learned from r²SCAN without spin), with D3(BJ) added. From 6 choices of reacting atoms it relaxed 213 poses with the bonds half made, tried to climb from 37 of them to saddles, and drove the bonds from 20 other starts, and found 28 paths, repeats included. The choices were of these sorts: with the molecule's Zn brought to an S atom bonded to three Mo, and its C to a Mo atom bonded to five S; with the molecule's Zn brought to an S atom bonded to three Mo, and its C to a Mo atom bonded to five S, across the bond between those. A second learned potential made 162 further searches for saddles and relaxed 200 poses of the adsorbed gas. The path that is given began as the second potential's proposal. 9 of the lowest paths were then tried in DFT. The record gives one that runs downhill from the gas if there is one, and otherwise the lowest, preferring those without side reactions. Each saddle has a negative curvature in DFT, and was followed down on both sides. A lower path, or another reaction altogether, may exist. Any barrier between the gas and the path's start wasn't searched for in DFT.", "zero_point_terms": "They are harmonic, from the vibrations of 16 atoms at and around the reacting bonds, with all the others held. Each is for r²SCAN+rVV10's own states, and needn't suit a method whose value is between others. None is given for a value whose free molecule isn't wholly among those atoms.", "warnings": "The optimiser's points go through the program's interface for dynamics, which can warn of a trajectory's energy whenever the search jumps to an unrelated structure. A real change of electronic state at a given structure shows against its single point, and is then listed as a doubt."}, "known_errors": ["This sort of step missed our check against measurements. Against 2 measured activation energies of water's and methanol's sticking on Si(001), with zero-point terms added, r²SCAN+rVV10 was off by 0.45 eV on average (123% of their mean size), and too low in each. On the same structures the error was 0.27 eV (74%) in HSE06-D3(BJ), 0.33 eV (92%) in rev-vdW-DF2, 0.15 eV (40%) in RPBE. An apparent activation energy of sticking is only a rough measure of the saddle's energy from the gas. No precursor was checked.", "In 97 random steps of this kind, searched with one potential, a second search with twice the tries found a path more than 0.1 eV lower, or one with no barrier, in 16, where barriers averaged 0.9 eV. Three slower ones hadn't ended, and neither search can find a mechanism that wasn't among its routes.", "On our structures, mostly of non-metals, VASP's single points repeated 133 of r²SCAN+rVV10's barriers to 0.008 eV on average (1% of their mean size), and 159 reaction energies to 0.012 eV (1%). A finer k-mesh moved such values by under 0.01 eV on average (under 1%), and by 0.17 eV at most.", "Energies are electronic ones, extrapolated to no smearing, with no zero-point, thermal or entropy terms and no spin–orbit coupling. They hold for this slab and coverage, and the slab's size wasn't varied for this case."], "doubts": ["Some of these results are doubtful; see the notes after them."], "reacting_bonds": {"site_and_mechanism": "with the molecule's Zn brought to an S atom bonded to three Mo, and its C to a Mo atom bonded to five S", "bonds_to_form": ["Zn48–S33", "C57–Mo32"], "bonds_to_break": ["Zn48–C57"]}, "outcome": "One saddle was found on the path.", "values": [{"quantity": "barrier", "definition": "The energy of the saddle less that of the path's start.", "eV": {"r²SCAN+rVV10": 1.09, "HSE06-D3(BJ)": 0.9, "rev-vdW-DF2": 1.18, "RPBE": 1.77}, "agreement": "The slab's 3 methods with dispersion span 0.28 eV, or 26% of r²SCAN+rVV10's value.", "zero_point_term_to_add_eV": {"r²SCAN+rVV10": -0.04}}, {"quantity": "saddle's energy from the gas", "definition": "The energy of the saddle less that of the reactants apart. It's negative where the saddle lies below the gas's level.", "eV": {"r²SCAN+rVV10": 0.49, "HSE06-D3(BJ)": 0.07, "rev-vdW-DF2": 0.64, "RPBE": 2.14}, "agreement": "The slab's 3 methods with dispersion agree on the sign, and span 0.57 eV, or 116% of r²SCAN+rVV10's value. RPBE, without dispersion, has the same sign as r²SCAN+rVV10."}, {"quantity": "reverse barrier", "definition": "The energy of the saddle less that of the path's end.", "eV": {"r²SCAN+rVV10": 0.03, "HSE06-D3(BJ)": 0.07, "rev-vdW-DF2": 0.0, "RPBE": -0.03}, "agreement": "The slab's 3 methods with dispersion span 0.07 eV.", "zero_point_term_to_add_eV": {"r²SCAN+rVV10": -0.03}}, {"quantity": "largest rise", "definition": "Each method's own largest rise from one state to a later one, between the reactants and the products, among the states that it calculated. In r²SCAN+rVV10 it's from the path's start to the saddle.", "eV": {"r²SCAN+rVV10": 1.09, "HSE06-D3(BJ)": 0.9, "rev-vdW-DF2": 1.19, "RPBE": 2.17}, "agreement": "The slab's 3 methods with dispersion span 0.29 eV, or 27% of r²SCAN+rVV10's value.", "zero_point_term_to_add_eV": {"r²SCAN+rVV10": -0.04}}, {"quantity": "adsorption energy", "definition": "The energy of the path's start less that of the reactants apart. It's negative where the gas binds, before it reacts. Only places near the reacting sites were searched.", "eV": {"r²SCAN+rVV10": -0.6, "HSE06-D3(BJ)": -0.83, "rev-vdW-DF2": -0.54, "RPBE": 0.37}, "agreement": "The slab's 3 methods with dispersion agree on the sign, and span 0.29 eV, or 48% of r²SCAN+rVV10's value. RPBE, without dispersion, has the opposite sign to r²SCAN+rVV10."}, {"quantity": "reaction energy", "definition": "The energy of the path's end less that of the reactants apart. It's negative where the step releases energy. The product is the minimum in which this path ends, and may not be the lowest.", "eV": {"r²SCAN+rVV10": 0.47, "HSE06-D3(BJ)": -0.01, "rev-vdW-DF2": 0.64, "RPBE": 2.17}, "agreement": "The slab's 3 methods with dispersion lie on both sides of zero, and span 0.65 eV, or 138% of r²SCAN+rVV10's value. RPBE, without dispersion, has the same sign as r²SCAN+rVV10."}, {"quantity": "reaction energy to the lowest product found", "definition": "The same equation's energy, to the lowest product of a separate search over sites and conformers, which a learned potential proposed and DFT relaxed. No path to that product was calculated. This case's series take this value. Its route or site, before it relaxed: with the molecule's Zn brought to an S atom bonded to three Mo, and its C to a Mo atom bonded to five S. In it Mo32 is bonded to C50, S44, S16, S45, S12 and S13; S33 is bonded to Zn48, Mo21, Mo17 and Mo20; Zn48 is bonded to C57, S33, S34 and S45; C50 is bonded to H54, H55, C49, Mo32 and Mo31.", "eV": {"r²SCAN+rVV10": 0.3, "HSE06-D3(BJ)": -0.25, "rev-vdW-DF2": 0.48, "RPBE": 2.09}, "agreement": "The slab's 3 methods with dispersion disagree on the sign, and span 0.73 eV, or 243% of r²SCAN+rVV10's value. RPBE, without dispersion, has the same sign as r²SCAN+rVV10."}], "rate_constants": {"about": "log₁₀ of rates in s⁻¹ over one saddle at one site, by harmonic transition-state theory. Each takes its method's energies, and r²SCAN+rVV10's quantum vibrations of the atoms that the zero-point terms cover, with those under 50 cm⁻¹ raised to that. The spread is that of the methods with dispersion. It isn't the whole error, since tunnelling, other paths, anharmonic motion and the other atoms' entropy are left out. None is given where a barrier is too low for the theory, or from a molecule that the method binds by under 3kT. They haven't been checked against measurements, and aren't rates of growth or etching.", "tables": [{"of": "From the path's start over the saddle. The molecule can desorb instead, so this doesn't rank gases by how readily they react.", "rates": [{"celsius": 100, "log10_per_second": {"r²SCAN+rVV10": -1.6, "HSE06-D3(BJ)": 1.0, "rev-vdW-DF2": -2.8, "RPBE": null}, "spread_in_decades": 3.8}, {"celsius": 200, "log10_per_second": {"r²SCAN+rVV10": 1.5, "HSE06-D3(BJ)": 3.5, "rev-vdW-DF2": 0.5, "RPBE": null}, "spread_in_decades": 3.0}, {"celsius": 300, "log10_per_second": {"r²SCAN+rVV10": 3.5, "HSE06-D3(BJ)": 5.1, "rev-vdW-DF2": 2.6, "RPBE": null}, "spread_in_decades": 2.5}, {"celsius": 400, "log10_per_second": {"r²SCAN+rVV10": 4.9, "HSE06-D3(BJ)": 6.3, "rev-vdW-DF2": 4.2, "RPBE": null}, "spread_in_decades": 2.1}]}]}, "states": {"about": "All of these are r²SCAN+rVV10's, unless a key names another method. An atom's number is its place in the cell, and a bonded neighbour is any atom within about 1.3 times the sum of the covalent radii, which at a saddle can be a mere contact. Energies count from the surface before the step, with any arriving gas far away. An imaginary wavenumber is from DFT's curvature along a direction that the optimiser's model gave, so its size is a lower limit. Stiff vibrations are the harmonic ones above 1300 cm⁻¹, of the atoms around the reacting bonds alone. Atoms' moments are Hirshfeld's. A slab's gap and edges are those of the whole thin slab at its k-points, surface states and underside included, so they aren't the material's own. Those points omit Γ, so they can overstate even the slab's gap, and serve only to compare states. Where a molecule has no bound empty level, its LUMO is a state of its box. The dipole is the whole cell's, and is positive where its positive end is on top.", "in_order": [{"state": "the surface before the step", "is": "a minimum", "bonded_neighbours_Å": {"Mo32": "S16 2.37, S13 2.39, S12 2.39, S45 2.39, S44 2.39", "S33": "Mo17 2.39, Mo20 2.39, Mo21 2.43"}, "bader_charges_e": {"Mo32": 1.16, "S33": -0.68}, "gap_eV": {"r²SCAN+rVV10": 1.22, "HSE06-D3(BJ)": 1.68}, "band_edges_from_the_vacuum_eV": {"r²SCAN+rVV10": {"highest_filled": -6.06, "lowest_empty": -4.84}, "HSE06-D3(BJ)": {"highest_filled": -6.29, "lowest_empty": -4.61}}, "dipole_e_Å": 0.0}, {"state": "the arriving gas", "is": "a molecule of ZnC₄H₁₀", "lengths_Å": {"Zn48–C57": 1.93}, "stiff_vibrations_per_cm": [1446, 3000, 3037], "bonded_neighbours_Å": {"Zn48": "C50 1.93, C57 1.93", "C57": "H62 1.10, H61 1.10, C56 1.53, Zn48 1.93"}, "bader_charges_e": {"Zn48": 0.78, "C57": -0.31}, "homo_lumo_gap_eV": {"r²SCAN+rVV10": 5.15, "HSE06-D3(BJ)": 5.59}}, {"state": "the path's start", "is": "a minimum", "energy_eV": -0.6, "lengths_Å": {"Zn48–S33": 4.26, "C57–Mo32": 4.41, "Zn48–C57": 1.94}, "stiff_vibrations_per_cm": [1439, 2990, 3033], "bonded_neighbours_Å": {"Mo32": "S16 2.37, S12 2.39, S13 2.39, S45 2.39, S44 2.40", "S33": "Mo17 2.39, Mo20 2.40, Mo21 2.43", "Zn48": "C50 1.94, C57 1.94", "C57": "H62 1.10, H61 1.10, C56 1.53, Zn48 1.94"}, "bader_charges_e": {"Mo32": 1.17, "S33": -0.69, "Zn48": 0.79, "C57": -0.31, "sum over the atoms from the gas": 0.0}, "gap_eV": {"r²SCAN+rVV10": 0.86, "HSE06-D3(BJ)": 1.49}, "dipole_e_Å": 0.02}, {"state": "the saddle", "is": "a saddle", "energy_eV": 0.49, "lengths_Å": {"Zn48–S33": 2.56, "C57–Mo32": 2.71, "Zn48–C57": 2.25}, "angles_deg": {"C57–Zn48–S33": 92, "Zn48–C57–Mo32": 123}, "imaginary_wavenumber_per_cm": 211, "stiff_vibrations_per_cm": [1357, 3048, 3187], "bonded_neighbours_Å": {"Mo32": "S44 2.37, S45 2.41, S12 2.41, S16 2.41, S13 2.44", "S33": "Mo17 2.40, Mo21 2.42, Mo20 2.45, Zn48 2.56", "Zn48": "C50 1.95, C57 2.25, S36 2.47, S33 2.56", "C57": "H61 1.08, H62 1.09, C56 1.50, Zn48 2.25"}, "bader_charges_e": {"Mo32": 1.21, "S33": -0.82, "Zn48": 0.86, "C57": -0.35, "sum over the atoms from the gas": 0.32}, "moments_muB": {"cell": 0.0, "Mo20": -0.19, "Mo31": 0.16}, "gap_eV": {"r²SCAN+rVV10": 0.82, "HSE06-D3(BJ)": 1.28}, "dipole_e_Å": 0.38, "other_bonds_since_the_reactants": "S36–Zn48 formed"}, {"state": "the path's end", "is": "a minimum", "energy_eV": 0.47, "lengths_Å": {"Zn48–S33": 2.47, "C57–Mo32": 2.52, "Zn48–C57": 2.47}, "stiff_vibrations_per_cm": [1409, 2972, 3087], "bonded_neighbours_Å": {"Mo32": "S44 2.37, S45 2.41, S16 2.42, S12 2.42, S13 2.45, C57 2.52", "S33": "Mo17 2.40, Mo21 2.41, Mo20 2.46, Zn48 2.47", "Zn48": "C50 1.94, S36 2.39, S33 2.47", "C57": "H61 1.09, H62 1.10, C56 1.52, Mo32 2.52"}, "bader_charges_e": {"Mo32": 1.24, "S33": -0.83, "Zn48": 0.88, "C57": -0.29, "sum over the atoms from the gas": 0.29}, "moments_muB": {"cell": 0.0, "Mo20": -0.22, "Mo31": 0.19}, "gap_eV": {"r²SCAN+rVV10": 0.79, "HSE06-D3(BJ)": 1.26}, "dipole_e_Å": 0.39, "other_bonds_since_the_reactants": "S36–Zn48 formed"}]}, "structures": {"about": "Positions in Å of the reacting groups and the atoms that hold them, with the vacuum along +z. The slab is periodic in its plane, so two bonded atoms may be printed a cell apart. The minima and saddles are r²SCAN+rVV10's.", "the path's start": "S12 3.16 9.20 6.06; S13 4.73 11.91 6.06; S16 6.33 9.17 6.00; Mo17 6.33 12.81 7.61; Mo20 7.87 10.06 7.56; Mo21 9.50 12.83 7.65; Mo32 4.79 10.06 7.57; S33 7.87 11.85 9.16; S36 9.41 9.18 9.16; S44 3.25 9.17 9.17; S45 4.79 11.85 9.17; Zn48 8.19 8.63 11.95; C49 10.85 9.61 12.59; C50 10.02 8.32 12.50; H51 11.89 9.41 12.85; H52 10.86 10.16 11.64; H53 10.45 10.29 13.35; H54 10.01 7.82 13.47; H55 10.49 7.62 11.80; C56 5.74 10.18 12.36; C57 6.33 9.00 11.57; H58 5.80 10.02 13.43; H59 6.26 11.11 12.14; H60 4.68 10.34 12.12; H61 5.76 8.09 11.77; H62 6.22 9.18 10.49", "the saddle": "S12 3.24 9.19 6.12; S13 4.77 11.84 6.14; S16 6.32 9.20 6.10; Mo17 6.35 12.82 7.64; Mo20 7.98 10.02 7.54; Mo21 9.55 12.83 7.59; Mo32 4.78 10.03 7.77; S33 7.97 11.88 9.14; S36 9.53 9.12 9.14; S44 3.10 9.14 9.18; S45 4.73 11.97 9.20; Zn48 7.91 9.94 10.82; C49 10.09 10.73 12.57; C50 8.68 10.15 12.60; H51 10.51 10.79 13.58; H52 10.78 10.11 11.98; H53 10.11 11.73 12.15; H54 8.00 10.78 13.18; H55 8.67 9.15 13.05; C56 5.03 9.33 11.43; C57 5.85 9.33 10.16; H58 5.67 9.32 12.32; H59 4.39 10.21 11.49; H60 4.40 8.45 11.49; H61 6.41 8.43 9.93; H62 6.23 10.26 9.75", "the path's end": "S12 3.24 9.19 6.12; S13 4.78 11.84 6.14; S16 6.32 9.20 6.12; Mo17 6.35 12.82 7.64; Mo20 7.99 10.02 7.54; Mo21 9.55 12.83 7.58; Mo32 4.78 10.02 7.79; S33 7.97 11.89 9.13; S36 9.55 9.11 9.13; S44 3.08 9.13 9.18; S45 4.73 11.97 9.21; Zn48 8.03 10.01 10.74; C49 9.91 10.81 12.76; C50 8.53 10.16 12.62; H51 10.21 10.88 13.81; H52 10.68 10.23 12.25; H53 9.93 11.82 12.34; H54 7.76 10.75 13.13; H55 8.52 9.16 13.05; C56 5.02 9.23 11.31; C57 5.78 9.33 10.00; H58 5.72 9.20 12.15; H59 4.35 10.07 11.46; H60 4.43 8.31 11.36; H61 6.47 8.50 9.87; H62 6.30 10.29 9.88"}, "notes_on_the_results": {"doubts": ["The single point of the path's end has a force of 0.10 eV/Å, where the run that made its structure had 0.01. That run had no spin, and the single point has moments."]}, "run_times": ["search for the step's paths with the learned potential PET-MAD and D3(BJ) (62 atoms): 1,990 s on 16 vCPUs (AMD EPYC).", "first guesses at the step's saddles with the learned potential PET-MAD and D3(BJ) (62 atoms): 194 s on 16 vCPUs (Intel Xeon).", "searches for saddles and their ends with a learned potential, and not DFT, 3 runs (62 atoms): 8 to 244 s each on one shared H100.", "turning groups about their bonds, with no energies: 2 s on 4 vCPUs (AMD EPYC).", "relaxations with a learned potential, and not DFT, 2 runs (62 atoms): 22 to 59 s each on one shared H100.", "checks of the proposed structures with the learned potential PET-MAD and D3(BJ), 2 runs (62 atoms): 35 to 68 s each on 8 vCPUs (AMD EPYC, Intel Xeon).", "r²SCAN+rVV10 relaxation in our DFT code, with the learned potential PET-MAD choosing the steps, 9 runs (47 to 62 atoms): 45 to 315 s each on 16 vCPUs (AMD EPYC, Intel Xeon).", "r²SCAN+rVV10 single point in our DFT code, with a search for lower electronic states, 12 runs (47 to 62 atoms): 171 to 936 s each on 16 vCPUs (AMD EPYC, AMD EPYC 9755, Intel Xeon, Intel Xeon 6975P-C).", "r²SCAN+rVV10 relaxation of a molecule in our DFT code, with the learned potential PET-MAD choosing the steps (15 atoms): 26 s on 8 vCPUs (AMD EPYC).", "r²SCAN+rVV10 single point of a molecule in our DFT code, with a search for lower electronic states (15 atoms): 30 s on 8 vCPUs (AMD EPYC).", "r²SCAN+rVV10 search for saddles and their ends in our DFT code, with the learned potential PET-MAD choosing the steps (62 atoms): 4,429 s on 16 vCPUs (Intel Xeon).", "search for the lowest product with the learned potential PET-MAD and D3(BJ) (62 atoms): 197 s on 16 vCPUs (AMD EPYC).", "rev-vdW-DF2 single point in our DFT code, with a search for lower electronic states, 2 runs (47 to 62 atoms): 58 to 392 s each on 16 vCPUs (Intel Xeon).", "RPBE single point in our DFT code, with a search for lower electronic states, 2 runs (47 to 62 atoms): 63 to 93 s each on 16 vCPUs (AMD EPYC).", "HSE06-D3(BJ) single point in our DFT code, with a search for lower electronic states, 2 runs (47 to 62 atoms): 22 to 26 s each on one H100.", "rev-vdW-DF2 single point of a molecule in our DFT code, with a search for lower electronic states (15 atoms): 25 s on 8 vCPUs (Intel Xeon).", "RPBE single point of a molecule in our DFT code, with a search for lower electronic states (15 atoms): 13 s on 8 vCPUs (Intel Xeon).", "HSE06-D3(BJ) single point of a molecule in our DFT code, with a search for lower electronic states (15 atoms): 45 s on 8 vCPUs (Intel Xeon).", "rev-vdW-DF2 single points on 3 structures in our DFT code, with a search for lower electronic states (62 atoms): 357 s on 16 vCPUs (Intel Xeon).", "RPBE single points on 3 structures in our DFT code, with a search for lower electronic states (62 atoms): 305 s on 16 vCPUs (AMD EPYC).", "HSE06-D3(BJ) single points on 3 structures in our DFT code, with a search for lower electronic states (62 atoms): 82 s on one H100.", "r²SCAN+rVV10 force constants by finite differences in our DFT code, 4 runs (47 to 62 atoms): 765 to 1,262 s each on 16 vCPUs (AMD EPYC, Intel Xeon).", "r²SCAN+rVV10 force constants by finite differences in our DFT code (15 atoms): 214 s on 8 vCPUs (AMD EPYC)."]}